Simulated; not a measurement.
{"formula": "Y3BSe6", "space_group": "Cmc2_1", "property": "relaxed structure and formation energy", "method": {"name": "r²SCAN+rVV10", "program": "dft"}, "notes": ["A learned potential took the relaxation's first steps, and DFT finished it. No distortion of lower symmetry was looked for, except any that an order of spins or orbitals brings, so the crystal may be unstable against one.", "The hull is built from a list of measured and predicted phases of these elements, in the same method. Most of those were relaxed by a learned potential and then loosely by DFT, which in a few left the potential's cell as it was.", "In our tests the cohesive energies of 22 transition metals missed by 0.4 eV per atom on average, and a compound carries its elements' errors in proportion.", "A label such as Y1 counts that element's sites, in the structure's order.", "Our list of phases has no other structure of this formula, so none was compared.", "The gap in r²SCAN+rVV10 is typically 20 to 30% too narrow, by our tests."], "values": {"formation_energy_eV_per_atom": -1.632, "energy_above_hull_meV_per_atom": 71, "cohesive_energy_eV_per_atom": 5.19, "band_gap_eV": 1.85, "gap_is_direct": false, "least_direct_gap_eV": 1.91, "density_g_per_cm3": 5.12, "volume_Å3_per_atom": 24.38, "magnetic_order": "none", "dimensions_of_bonding": 3, "is_polar": true, "nearest_neighbours_Å": {"B–Se": 2.08, "Y–Se": 2.76}, "neighbours": {"Y1": "7 Se (6 at 2.81 to 2.89 and 1 at 3.39 Å)", "Y2": "7 Se at 2.76 to 3.07 Å", "B": "4 Se (1 at 2.08, 2 at 2.09 and 1 at 2.11 Å)", "Se1": "1 B at 2.08 Å and 3 Y (2 at 2.91 and 1 at 3.39 Å)", "Se2": "1 B at 2.11 Å and 4 Y (2 at 3.04 and 2 at 3.07 Å)", "Se3": "1 B at 2.09 Å and 3 Y (1 at 2.89, 1 at 2.92 and 1 at 2.99 Å)", "Se4": "4 Y at 2.76 to 2.86 Å"}, "shortest_distances_of_other_pairs_Å": {"Y–B": 3.56}, "lowest_mixture_of_other_formulas": [{"formula": "Y2Se3", "space_group": "Fddd", "share_of_atoms": 0.417, "formation_energy_eV_per_atom": -2.192, "structure_is_from": "the Materials Project"}, {"formula": "Y8Se15", "space_group": "Amm2", "share_of_atoms": 0.383, "formation_energy_eV_per_atom": -1.936, "structure_is_by_analogy": true}, {"formula": "BSe", "space_group": "C2/m", "share_of_atoms": 0.2, "formation_energy_eV_per_atom": -0.238, "structure_is_from": "our own calculations"}], "energy_above_that_mixture_meV_per_atom": 71}, "structure": {"cell": {"a": 11.049, "b": 13.554, "c": 6.511}, "sites": [["Y", "4a", 0, 0.0985, 0], ["Y", "8b", 0.1815, 0.4001, 0.1093], ["B", "4a", 0, 0.3023, 0.6545], ["Se", "4a", 0, 0.2891, 0.3366], ["Se", "4a", 0, 0.4474, 0.773], ["Se", "8b", 0.1524, 0.2412, 0.7956], ["Se", "8b", 0.163, 0.0363, 0.3042]], "relaxed_in": "r²SCAN+rVV10", "before_relaxation": {"source": "a calculated one from the Alexandria database", "space_group": "Cmc2_1", "cell": {"a": 11.122, "b": 13.7, "c": 6.58}, "sites": [["Y", "4a", 0, 0.098, 0], ["Y", "8b", 0.1817, 0.4001, 0.1108], ["B", "4a", 0, 0.3034, 0.6565], ["Se", "4a", 0, 0.2906, 0.3402], ["Se", "4a", 0, 0.4472, 0.776], ["Se", "8b", 0.1516, 0.2418, 0.7978], ["Se", "8b", 0.1629, 0.0353, 0.3046]]}}, "notes_on_the_results": {"notes": ["Through its 7 Se, Y1 shares edges with 8 Y and 1 B, and corners with 2 Y and 1 B. Through its 7 Se, Y2 shares a face with 1 Y, edges with 5 Y and 1 B, and corners with 5 Y and 3 B. Through its 4 Se, B shares edges with 3 Y, and corners with 7 Y.", "The formation energy is relative to hcp Y (ferromagnetic in r²SCAN+rVV10, unlike the real metal; the moments lower that metal by about 40 meV per Y atom), α-rhombohedral B and trigonal Se.", "No moments survive from a start with parallel spins.", "The band gap is indirect, from Γ to a point near k = (0, 1, 0.17). The least direct gap lies at the zone-boundary point k = (0, 1, 0). Here k is in the reciprocal axes of the conventional cell."], "on_the_method": {"known_error": "On compounds with a large volume per atom in our tests, it missed measured formation enthalpies by 0.06 eV per atom and volumes by 1.7% on average. Its competing phases and elements may have used any of our builds. Put on one zero, their energies agreed within 0.13 meV per atom in nine of ten, but about one magnetic run in fifty ended in another state."}}, "run_times": {"relaxation_and_ground_state": ["The learned potential PET-MAD, first guess at the structure, which DFT may not use (20 atoms): 12 s on 4 vCPUs (AMD EPYC).", "r²SCAN+rVV10 single point (20 atoms, 24 k-points, spin-polarised): 37 s on 4 vCPUs (AMD EPYC).", "r²SCAN+rVV10 single point (20 atoms, 90 k-points): 19 s on 16 vCPUs (AMD EPYC).", "r²SCAN+rVV10 relaxation (20 atoms, 24 k-points, 6 steps): 16 s on 16 vCPUs (AMD EPYC).", "r²SCAN+rVV10 single point with band energies, 2 runs (20 atoms, 24 k-points): 16 s (bands at 22 k-points) and 29 s (bands at 49 k-points) on 16 vCPUs (AMD EPYC).", "Together these used 25 vCPU-minutes."]}}